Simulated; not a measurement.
{"material": "amorphous Al₀.₉Hf₀.₁O₁.₅₅ on Si", "family": "amorphous insulators on silicon, germanium and other cubic channels", "design": {"channel": "Si", "host": "Al", "guest": "Hf", "share": 0.1, "nitrogen": 0}, "what": "one cell of amorphous Al₀.₉Hf₀.₁O₁.₅₅", "formula": "Al42Hf5O73", "method": "Quenched from the melt with the learned potential PET-MAD, which also gave the vibrations, and relaxed with its cell in r²SCAN (our DFT code). The gap with vibrations is from one snapshot, so its difference from the gap at rest is noisy. A gap is at Γ. It passes over one filled level for every 20 anions, and up to as many empty ones that are spread over fewer than ten atoms. Our DFT code is version 0.2.0, and VASP is version 6.6.1, in our patched build r10. PET-MAD gives forces in two ways, as the gradient of its energy and by a quicker direct prediction, which needn't agree with it. This cell was quenched with the gradient, and the glasses in the method's own check against measurements with the direct forces. The optical permittivity is from r²SCAN in VASP.", "check_against_measurements": {"summary": "This method failed its check, against internal photoemission from one group on 12 channels and photoemission from seven groups on silicon. Between channels, a change in the insulator's conduction edge over the channel's valence edge was 0.68 eV off (root mean square), where 0.5 was allowed and predicting no change gives 0.70. A change of insulator was 0.69 eV off for electrons, against 0.64, and 0.87 for holes, against 0.92. Without silica, both were about twice as far off as predicting no change. Against internal photoemission, the conduction edges of insulators other than silica lay 0.5 eV too low on silicon, on average, and 0.5 eV too high on germanium. Barriers for holes were 0.7 eV too high on average, and Al₂O₃'s and HfO₂'s on silicon 0.9 to 2.3 eV too high. Nine of the alloy channels weren't compared, SiGe among them. The channel's gap, which the barrier for electrons subtracts, is unchecked, as are the density, the permittivity and the bonds.", "properties": {}}, "caveats": ["By our own rule, a cell is partly crystallised if its cations' strongest Bragg peak is over half a perfect crystal's. Glassy ones have 0.15 to 0.4 of it, and some lie between.", "The hybrid's gaps of these glasses can miss those of real films by about 2 eV either way. Silica's is 9.9 eV against a measured 8.9 (Afanas'ev and Stesmans, 2000)."], "quench_ps": 13.8, "partly_crystallised": false, "density_g_cm3": 3.778, "optical_permittivity_zz": 2.839, "gap_ev": {"r2scan": 4.468, "hse06": 5.548, "dielectric_dependent_pbe0": 7.306, "dielectric_dependent_pbe0_with_vibrations": 7.082}, "cations": {"Al": {"anions_around": 4.643, "median_bond_angstrom": 1.814}, "Hf": {"anions_around": 6.0, "median_bond_angstrom": 2.095}}, "largest_force_left_ev_angstrom": 0.03, "structure_from_learned_potential": {"lattice_angstrom": [[11.252, 0.0, 0.0], [0.0, 11.252, 0.0], [0.0, 0.0, 11.252]], "sites_fractional": [["O", 0.6836, 0.7513, 0.5602], ["O", 0.6959, 0.6249, 0.3364], ["O", 0.7918, 0.0239, 0.7231], ["O", 0.537, 0.7798, 0.9296], ["O", 0.7292, 0.7369, 0.088], ["O", 0.884, 0.6071, 0.2112], ["O", 0.2987, 0.7966, 0.1056], ["Al", 0.0961, 0.1277, 0.059], ["O", 0.4011, 0.5768, 0.9779], ["O", 0.6576, 0.2975, 0.9969], ["O", 0.6339, 0.5178, 0.5584], ["O", 0.6777, 0.9987, 0.3272], ["O", 0.8429, 0.4006, 0.5884], ["O", 0.4602, 0.846, 0.692], ["Al", 0.201, 0.9212, 0.52], ["O", 0.8703, 0.612, 0.6805], ["Al", 0.6645, 0.8752, 0.4506], ["Al", 0.8429, 0.6832, 0.3471], ["Hf", 0.8571, 0.2479, 0.4932], ["Hf", 0.3337, 0.9791, 0.0588], ["O", 0.2178, 0.4571, 0.8711], ["Al", 0.8347, 0.9822, 0.3444], ["Al", 0.5106, 0.2471, 0.0089], ["Al", 0.7054, 0.3512, 0.1392], ["Al", 0.875, 0.034, 0.8686], ["Hf", 0.2411, 0.2843, 0.9243], ["Al", 0.0067, 0.3507, 0.1062], ["O", 0.9762, 0.4124, 0.8121], ["O", 0.9566, 0.1936, 0.6527], ["Al", 0.1031, 0.1819, 0.5853], ["Al", 0.3135, 0.68, 0.4714], ["Al", 0.8604, 0.5232, 0.8103], ["O", 0.2408, 0.3429, 0.3436], ["O", 0.0427, 0.2761, 0.4659], ["Hf", 0.2197, 0.4176, 0.5412], ["Hf", 0.5486, 0.0932, 0.2421], ["Al", 0.9324, 0.001, 0.6295], ["O", 0.3287, 0.4819, 0.6656], ["O", 0.4508, 0.9364, 0.2041], ["O", 0.5484, 0.7921, 0.3891], ["Al", 0.7322, 0.2794, 0.8652], ["O", 0.4492, 0.6122, 0.5046], ["Al", 0.9368, 0.5212, 0.57], ["O", 0.0353, 0.2112, 0.1847], ["O", 0.3246, 0.745, 0.331], ["Al", 0.6897, 0.3904, 0.6331], ["O", 0.0667, 0.4912, 0.057], ["O", 0.4164, 0.2681, 0.8788], ["O", 0.1751, 0.01, 0.1428], ["Al", 0.4568, 0.7895, 0.262], ["Al", 0.9894, 0.2557, 0.8007], ["O", 0.0079, 0.0048, 0.7825], ["Al", 0.1565, 0.0473, 0.7986], ["Al", 0.2019, 0.775, 0.2359], ["O", 0.0871, 0.0264, 0.5564], ["O", 0.2225, 0.5576, 0.4299], ["O", 0.2457, 0.9641, 0.7047], ["O", 0.0091, 0.7916, 0.0912], ["Al", 0.9243, 0.917, 0.0782], ["O", 0.2548, 0.2325, 0.5505], ["O", 0.9793, 0.0411, 0.0028], ["Al", 0.6636, 0.0955, 0.6615], ["Al", 0.1007, 0.2671, 0.3195], ["O", 0.1686, 0.1219, 0.3497], ["O", 0.4108, 0.191, 0.3124], ["O", 0.4759, 0.1059, 0.0657], ["O", 0.7386, 0.4203, 0.7939], ["Al", 0.3053, 0.1473, 0.4243], ["Al", 0.3452, 0.5532, 0.8217], ["O", 0.9415, 0.9829, 0.2323], ["O", 0.652, 0.2242, 0.212], ["O", 0.506, 0.6687, 0.1758], ["O", 0.8573, 0.3872, 0.1325], ["O", 0.4565, 0.3517, 0.1079], ["Al", 0.3419, 0.323, 0.215], ["O", 0.9205, 0.5721, 0.4246], ["O", 0.1451, 0.8782, 0.3543], ["Al", 0.6969, 0.8033, 0.9553], ["O", 0.7996, 0.9259, 0.9682], ["Al", 0.4935, 0.2386, 0.7452], ["O", 0.1254, 0.6422, 0.2183], ["O", 0.2486, 0.2608, 0.0985], ["Al", 0.6032, 0.647, 0.4665], ["O", 0.0788, 0.4752, 0.6097], ["O", 0.6997, 0.2308, 0.5826], ["O", 0.813, 0.8313, 0.3803], ["Al", 0.4559, 0.9766, 0.5979], ["O", 0.493, 0.6032, 0.7565], ["Al", 0.0679, 0.5037, 0.9023], ["O", 0.8248, 0.3444, 0.3537], ["O", 0.1463, 0.2083, 0.7601], ["Al", 0.1908, 0.5115, 0.279], ["O", 0.3425, 0.8924, 0.909], ["Al", 0.3775, 0.7395, 0.9705], ["O", 0.8612, 0.1969, 0.8729], ["O", 0.3297, 0.488, 0.2083], ["O", 0.3419, 0.0022, 0.4858], ["O", 0.6302, 0.1834, 0.7997], ["O", 0.9119, 0.8485, 0.6133], ["O", 0.9456, 0.6076, 0.9169], ["O", 0.4757, 0.1121, 0.6653], ["Al", 0.8044, 0.7558, 0.6642], ["Al", 0.5553, 0.7456, 0.7734], ["Al", 0.4592, 0.5188, 0.1164], ["Al", 0.8986, 0.4638, 0.2892], ["O", 0.7133, 0.7588, 0.798], ["Al", 0.3088, 0.8288, 0.7447], ["O", 0.0515, 0.4182, 0.2662], ["O", 0.2175, 0.0926, 0.9403], ["Al", 0.4865, 0.5135, 0.6268], ["O", 0.0596, 0.2689, 0.9681], ["O", 0.61, 0.9821, 0.5544], ["O", 0.53, 0.3674, 0.6725], ["Al", 0.6629, 0.6347, 0.1801], ["Al", 0.0001, 0.6373, 0.1039], ["O", 0.2861, 0.6989, 0.8303], ["O", 0.2558, 0.7815, 0.5768], ["Al", 0.0957, 0.0044, 0.2782], ["O", 0.8692, 0.0637, 0.472], ["O", 0.6274, 0.4889, 0.1397]]}, "structure_after_r2scan": {"lattice_angstrom": [[11.308, -0.021, -0.379], [-0.021, 11.311, -0.121], [-0.379, -0.121, 10.988]], "sites_fractional": [["O", 0.6866, 0.7513, 0.5569], ["O", 0.6966, 0.6238, 0.3335], ["O", 0.7916, 0.0285, 0.7186], ["O", 0.5412, 0.7812, 0.9307], ["O", 0.7269, 0.7298, 0.0932], ["O", 0.8946, 0.611, 0.2085], ["O", 0.3017, 0.7938, 0.1047], ["Al", 0.1068, 0.1328, 0.0651], ["O", 0.4043, 0.5749, 0.9747], ["O", 0.662, 0.2986, 0.0024], ["O", 0.6303, 0.5158, 0.5534], ["O", 0.6791, 0.9983, 0.3135], ["O", 0.8385, 0.4037, 0.5791], ["O", 0.4619, 0.8491, 0.6909], ["Al", 0.1949, 0.9219, 0.5273], ["O", 0.8719, 0.614, 0.6879], ["Al", 0.6664, 0.8705, 0.4436], ["Al", 0.8427, 0.6835, 0.3425], ["Hf", 0.852, 0.2531, 0.4823], ["Hf", 0.3284, 0.976, 0.0601], ["O", 0.2278, 0.4496, 0.8733], ["Al", 0.8339, 0.979, 0.339], ["Al", 0.5223, 0.2406, 0.0273], ["Al", 0.7121, 0.3523, 0.1598], ["Al", 0.8788, 0.0387, 0.8693], ["Hf", 0.2639, 0.2839, 0.9445], ["Al", 0.0039, 0.3478, 0.099], ["O", 0.979, 0.4137, 0.8134], ["O", 0.9529, 0.2013, 0.648], ["Al", 0.1005, 0.185, 0.5882], ["Al", 0.3096, 0.6829, 0.47], ["Al", 0.8666, 0.5244, 0.8172], ["O", 0.2389, 0.3464, 0.3502], ["O", 0.0374, 0.2806, 0.4636], ["Hf", 0.2107, 0.4187, 0.5413], ["Hf", 0.5386, 0.0915, 0.2523], ["Al", 0.9289, 0.005, 0.6267], ["O", 0.3327, 0.481, 0.6633], ["O", 0.4405, 0.9403, 0.2166], ["O", 0.5467, 0.7876, 0.3799], ["Al", 0.738, 0.2853, 0.8729], ["O", 0.4483, 0.6175, 0.5027], ["Al", 0.9351, 0.524, 0.5749], ["O", 0.0259, 0.2121, 0.182], ["O", 0.3137, 0.7499, 0.3297], ["Al", 0.6882, 0.3892, 0.6289], ["O", 0.0791, 0.4798, 0.0617], ["O", 0.4233, 0.249, 0.8762], ["O", 0.1748, 0.0037, 0.1501], ["Al", 0.4387, 0.7873, 0.2553], ["Al", 0.9948, 0.2556, 0.8047], ["O", 0.0078, 0.0159, 0.7821], ["Al", 0.158, 0.0513, 0.7969], ["Al", 0.185, 0.7808, 0.2252], ["O", 0.0806, 0.0301, 0.5542], ["O", 0.2185, 0.5586, 0.4332], ["O", 0.239, 0.9615, 0.7045], ["O", 0.03, 0.7958, 0.1076], ["Al", 0.9387, 0.9188, 0.0792], ["O", 0.2525, 0.2352, 0.5586], ["O", 0.9883, 0.0408, 0.0041], ["Al", 0.6645, 0.1019, 0.6511], ["Al", 0.0995, 0.2683, 0.3193], ["O", 0.1671, 0.1269, 0.3547], ["O", 0.409, 0.1937, 0.3285], ["O", 0.4708, 0.0994, 0.0704], ["O", 0.7447, 0.4226, 0.7954], ["Al", 0.306, 0.1468, 0.4377], ["Al", 0.3488, 0.5513, 0.8169], ["O", 0.9408, 0.9852, 0.2332], ["O", 0.6149, 0.2352, 0.2002], ["O", 0.4955, 0.6681, 0.1697], ["O", 0.8575, 0.3942, 0.1169], ["O", 0.4209, 0.3456, 0.0818], ["Al", 0.3403, 0.317, 0.2276], ["O", 0.918, 0.5715, 0.4257], ["O", 0.1366, 0.8777, 0.3599], ["Al", 0.7007, 0.8031, 0.9602], ["O", 0.8086, 0.9217, 0.9705], ["Al", 0.4962, 0.238, 0.7413], ["O", 0.1337, 0.6359, 0.2125], ["O", 0.2395, 0.2401, 0.1206], ["Al", 0.6008, 0.6459, 0.4612], ["O", 0.0785, 0.4811, 0.6163], ["O", 0.698, 0.2327, 0.5656], ["O", 0.8122, 0.8313, 0.3765], ["Al", 0.462, 0.972, 0.5907], ["O", 0.4979, 0.603, 0.7567], ["Al", 0.0828, 0.4968, 0.9059], ["O", 0.8066, 0.35, 0.326], ["O", 0.1487, 0.2085, 0.7596], ["Al", 0.1939, 0.5076, 0.2779], ["O", 0.3462, 0.89, 0.908], ["Al", 0.3854, 0.7377, 0.9711], ["O", 0.8668, 0.2019, 0.8773], ["O", 0.3375, 0.4803, 0.2201], ["O", 0.3348, 0.9986, 0.4882], ["O", 0.6404, 0.1914, 0.7897], ["O", 0.91, 0.8511, 0.6193], ["O", 0.9616, 0.6084, 0.929], ["O", 0.484, 0.1134, 0.6498], ["Al", 0.8065, 0.7579, 0.6694], ["Al", 0.5563, 0.7457, 0.7724], ["Al", 0.4506, 0.5115, 0.1159], ["Al", 0.9025, 0.4687, 0.2832], ["O", 0.7147, 0.7594, 0.8003], ["Al", 0.3102, 0.8292, 0.7428], ["O", 0.05, 0.4186, 0.2707], ["O", 0.2224, 0.0925, 0.9454], ["Al", 0.4874, 0.5132, 0.6226], ["O", 0.0722, 0.2673, 0.9659], ["O", 0.6096, 0.9815, 0.541], ["O", 0.5306, 0.366, 0.6665], ["Al", 0.6487, 0.6332, 0.1765], ["Al", 0.0057, 0.6349, 0.1003], ["O", 0.2919, 0.6968, 0.8236], ["O", 0.2534, 0.7811, 0.5782], ["Al", 0.0958, 0.0051, 0.2842], ["O", 0.8626, 0.0678, 0.4693], ["O", 0.6137, 0.4814, 0.1466]]}, "run_times": ["r²SCAN and HSE06 on the channel's crystal in our DFT code (8 atoms): 26 s on 16 vCPUs (Intel Xeon).", "melt and quench of the insulator on the channel with PET-MAD, 10 runs (234 atoms): 991 to 3,363 s each on 16 vCPUs (AMD EPYC).", "r²SCAN relaxation of the stack in our DFT code, 10 runs (234 atoms): 95 to 232 s each on 16 vCPUs (AMD EPYC, Intel Xeon).", "melt, quench and vibrations of the glass with PET-MAD, on its energy's gradient, 6 runs (120 atoms): 5,559 to 5,728 s each on 4 vCPUs (AMD EPYC).", "r²SCAN relaxation of the glass in our DFT code, 6 runs (120 atoms): 136 to 316 s each on 16 vCPUs (AMD EPYC, Intel Xeon).", "levels of the glass in our DFT code, once with HSE06 and twice with dielectric-dependent PBE0, 6 runs (120 atoms): 265 to 451 s each on 16 vCPUs (AMD EPYC, Intel Xeon)."]}